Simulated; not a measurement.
{"formula": "NaLi2BiBr6", "space_group": "R3", "property": "refractive index and optical absorption", "method": {"name": "r²SCAN with spin–orbit coupling, by independent particles, with the shift that would give HSE06's gap without the coupling, and without excitons, local fields or phonons", "program": "dft", "known_error": "In our tests it missed 15 measured gaps of compounds of Tl, Pb or Bi by 0.4 eV on average, mostly too low, and eight refractive indices were 4% too high."}, "notes": ["Each transition is smeared by 0.1 eV, which limits how well an onset is placed.", "The remaining notes are on the crystal's structure and ground state.", "Without spin–orbit coupling, the gap in r²SCAN+rVV10 of a compound of Pb, Bi or Po can be far wider than the real one, as it is in PbTe and Bi₂Te₃.", "With spin–orbit coupling a gap in r²SCAN+rVV10 is usually too narrow, so it needn't be nearer the real one than the gap without."], "values": {"refractive_index_at_long_wavelengths": 2.07, "electronic_permittivity": 4.3, "refractive_index_at_589_nm": 2.21, "refractive_index_at_589_nm_by_polarisation": {"across c": 2.22, "along c": 2.18}, "birefringence_at_long_wavelengths": 0.032, "birefringence_at_589_nm": 0.043, "abbe_number": 9.0, "onset_of_direct_absorption_at_1_per_μm_eV": 3.14, "onset_above_band_gap_eV": 0.02, "onset_of_direct_absorption_at_10_per_μm_eV": 3.25, "direct_absorption_at_589_nm_per_μm": 0, "efficiency_of_an_ideal_solar_cell_0.5_μm_thick_by_direct_absorption_percent": 3.2}, "structure": {"cell": {"a": 7.037, "c": 19.166}, "sites": [["Na", "3a", 0, 0, 0], ["Li", "3a", 0, 0, 0.1938], ["Li", "3a", 0, 0, 0.7034], ["Bi", "3a", 0, 0, 0.51], ["Br", "9b", 0.0321, 0.3422, 0.7717], ["Br", "9b", 0.0422, 0.7039, 0.2717]], "relaxed_in": "r²SCAN+rVV10", "starting_structure": "a calculated one from the Alexandria database"}, "ground_state": {"method": "r²SCAN+rVV10", "program": "dft", "energy_above_hull_meV_per_atom": 13, "magnetic_order": "none"}, "notes_on_the_results": {"notes": ["Every transition is moved up by 0.48 eV, which without the coupling would make the least direct gap 4.37 eV, as in HSE06. The coupling narrows r²SCAN's least direct gap by 1.24 eV, to 2.65 eV, which the shift makes 3.14 eV. It narrows r²SCAN's band gap by 1.03 eV, and the same change turns the 4.15 eV in HSE06 into 3.11 eV.", "Up to 10 eV, the mean ε₂, smoothed by 0.1 eV, has 5 peaks, of which the lowest in energy and the most prominent are 4.6 at 3.5 eV, 3.7 at 4.4 eV, 4.3 at 5.2 eV and 5.0 at 6.1 eV.", "Sunlight (AM1.5G) offers 1.3 mA/cm² above the band gap of 3.11 eV, of which a film 500 nm thick on a mirror, with no reflection at its front, absorbs 1.2. With only the radiative loss of a perfect absorber with that gap, a film's efficiency would be 3.2%.", "Without the coupling, by the same functional and shift, absorption would reach 1 per μm at 4.37 eV, which is 0.22 eV above its band gap of 4.15 eV; the index at 589 nm would be 2.11; the Abbe number would be 16.2; a film's efficiency would be 0.0%."]}, "run_times": {"this_property": ["r²SCAN single point, 2 runs (10 atoms): 9 s (50 k-points) and 30 s (162 k-points) on 4 vCPUs (Intel Xeon).", "r²SCAN single point with band energies, 3 runs (10 atoms, 50 k-points): from 23 s (bands at 41 k-points) to 24 s (bands at 40 k-points) on 4 vCPUs (Intel Xeon), summing to 70 s.", "HSE06 single point with band energies (10 atoms, 25 k-points, bands at 7 k-points): 29 s on 16 vCPUs (Intel Xeon).", "r²SCAN+SOC single point with band energies (10 atoms, 50 k-points, with a search for the band edges over many further k-points): 14 s on 16 vCPUs (Intel Xeon).", "r²SCAN+SOC single point with independent-particle optics (10 atoms, 98 k-points, 2,646-point k-mesh for the optics, 172 bands): 14 min on 16 vCPUs (Intel Xeon).", "r²SCAN single point with independent-particle optics (10 atoms, 98 k-points, 2,646-point k-mesh for the optics, 86 bands): 1.7 min on 16 vCPUs (Intel Xeon).", "r²SCAN single point with independent-particle optics (10 atoms, 4×4×4 k-mesh, 86 bands, k·p interpolation between the k-points): 42 s on 4 vCPUs (Intel Xeon).", "Together these used 4.6 vCPU-hours."]}}